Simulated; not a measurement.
{"material": "amorphous SiO₂/largely crystalline HfO₂ with an oxide layer of 50% Dy and 50% Ge", "family": "dipole layers between amorphous silica and largely crystalline hafnia", "design": {"dopant": "Ge", "codopant": "Dy", "share": 50}, "added_cations_1e14_per_cm2": {"Dy": 3.63, "Ge": 3.63}, "method": "Learned potentials made this structure. NEP89 quenched the two films, and PET-MAD relaxed them, and then, with every mass set to 25 u, melted the middle of the stack at 5000 K, held it at 3200 K for 4.5 ps, cooled it to 1400 K in 9 ps and then to 100 K, and relaxed it. r²SCAN in our DFT code at 500 eV (PAW, Γ point, dipole correction) then relaxed it for up to 12 steps, towards 0.12 eV/Å. Atoms tagged 0 stayed where the potentials put them, and those tagged 2 moved as one body. The undoped stacks' and crystalline oxides' values were calculated beforehand in our DFT code, with the same PAW files. A threshold shift is the vacuum step of a blank, which is the same stack with a layer of HfO₂, less this stack's. The learned potential is poor for open 4f shells, so it melted Y in place of Dy, and only the DFT relaxation tells the two apart. There Dy is trivalent, with its 4f electrons held in the core, so their levels are left out of the gap.", "check_against_measurements": "This method missed its check: for six elements, differences between mean shifts were 0.32 V off, where 0.25 was allowed and predicting no change gives 0.44. That supports a large change's direction, and not its size. The other quantities are unchecked. Measured with Dy alone, in other stacks: about −0.25 V from a 1 nm cap, of which an unknown share reached the interface (Van Elshocht et al., Journal of Vacuum Science and Technology B 27, 209, 2009). No measured shift was compared for Ge.", "limits": "There is no silicon channel, gate metal or fixed charge, and the layer was put at the interface by hand. The potentials have no explicit long-range electrostatics. PET-MAD's energies favour large dipoles more than r²SCAN's do, so it probably exaggerates differences between layers. The slab's free faces can set its gap. The melt's height is fixed by an assumed volume for each oxide, which the added thickness mostly repeats.", "note": "This is one small glass. Its step scatters from glass to glass by 0.6 to 1.2 V, depending on the layer, so only the mean of many is a prediction. A state's shares are as our DFT code divides it among the atoms, and another division would give other shares.", "caution": "Some of these results are doubtful; see the notes after them.", "zero_of_the_shifts": "The blank only adds HfO₂ to HfO₂, which should shift nothing, yet its vacuum step lies 0.26 ± 0.05 V from that of the stack with no layer, for an unknown cause. So the zero of these shifts is unsure by about that much, and those from the blank were mostly more negative than the measured ones. This layer's mean shift is negative from the blank and positive from the stack with no layer, so the calculation doesn't show which way it moves a threshold.", "threshold_shift_of_all_cells_V": {"mean": -0.188, "standard_error": 0.068, "cells": 127, "mean_from_the_stack_with_no_layer": 0.074}, "r2SCAN": {"vacuum_step_hafnia_less_silica_eV": -0.265, "slab_gap_eV": 3.845, "highest_filled_state_shares": {"Si": 0.0, "O": 0.95, "Hf": 0.04, "Ge": 0.0, "Dy": 0.0}, "lowest_empty_state_shares": {"Si": 0.04, "O": 0.61, "Hf": 0.11, "Ge": 0.18, "Dy": 0.06}, "threshold_shift_V": -0.586, "largest_force_left_eV_per_angstrom": 0.06, "dopants": {"Dy": {"effective_coordination_number": 5.0, "oxygen_bond_angstrom": 2.233, "share_of_its_oxygens_on_Si": 0.32, "share_of_its_oxygens_on_Hf": 0.74}, "Ge": {"effective_coordination_number": 4.14, "oxygen_bond_angstrom": 1.774, "share_of_its_oxygens_on_Si": 0.07, "share_of_its_oxygens_on_Hf": 0.67}}, "Si_O_Si_bridges": 42, "oxygens_on_one_Si": 12, "O_O_bonds": 0}, "structure_from_the_learned_potentials": {"cell_angstrom": [10.5, 10.5, 29.0], "elements": "Si O Si O O O O O O Si O O O O Si Si O Si O Si O O O O Si O Si Si O O Si O O Si Si Si O O O Si O Si O O O Si Si Si Si O O O O O O O O O O O Si Si O O Si O O Si O O O O O O O Hf Hf O O Hf O O O Hf O O Hf O Hf O O Hf O Hf O O Hf Hf O O Hf O O Hf O O O O Hf Hf Hf O O O O O Hf O Hf O O O O O O O O Hf Hf O O O Hf Hf Hf O O O O O O Hf Hf O O O O O Ge O O O O O Ge Dy Dy O Dy O Ge O O Ge O Dy", "tags": "0001010000110101000111100111100111110110010100100001100100011101111000111121211111212121212121111122121121212222111221222221121112212212122212221111111111111111111111", "positions_angstrom": [[9.522, 5.212, 6.445], [1.116, 10.161, 7.655], [8.882, 2.516, 6.438], [2.46, 1.098, 12.607], [2.77, 6.05, 5.612], [0.522, 2.934, 11.804], [8.828, 3.955, 5.661], [6.67, 3.954, 9.011], [2.35, 8.626, 5.73], [1.227, 9.735, 6.065], [8.801, 4.709, 12.816], [8.06, 1.821, 12.878], [7.623, 1.512, 6.171], [4.455, 8.3, 10.065], [9.323, 7.994, 6.384], [3.209, 4.425, 9.2], [2.025, 3.406, 5.35], [4.542, 7.228, 8.895], [2.175, 1.933, 7.4], [2.742, 0.13, 11.316], [8.845, 0.532, 10.832], [0.56, 1.828, 9.367], [9.102, 5.428, 15.45], [5.944, 7.46, 8.076], [6.15, 8.318, 6.696], [1.788, 9.345, 11.355], [7.985, 5.814, 11.912], [9.558, 7.388, 9.54], [2.742, 0.578, 9.736], [8.635, 5.38, 7.812], [1.447, 2.0, 5.943], [6.516, 9.956, 10.219], [6.125, 2.264, 10.917], [7.065, 8.366, 13.276], [8.726, 4.222, 14.408], [0.412, 3.23, 10.22], [1.71, 0.561, 5.222], [4.188, 3.183, 9.515], [5.812, 8.205, 12.154], [3.375, 7.465, 6.18], [9.518, 6.581, 5.602], [8.771, 0.458, 12.469], [7.717, 8.217, 6.277], [4.144, 5.777, 9.634], [3.365, 7.484, 7.806], [2.111, 4.739, 6.326], [1.312, 7.782, 11.621], [8.258, 4.146, 8.787], [6.875, 0.624, 7.337], [3.033, 4.495, 7.621], [9.944, 7.774, 7.89], [10.198, 0.368, 13.246], [7.166, 3.76, 14.655], [5.924, 9.937, 6.789], [8.842, 2.826, 8.036], [8.736, 8.674, 9.985], [4.935, 7.755, 5.725], [0.576, 4.932, 6.824], [10.242, 9.147, 5.696], [0.477, 7.284, 10.282], [8.074, 10.094, 9.773], [5.726, 2.684, 9.44], [5.98, 1.523, 8.329], [8.524, 6.264, 10.395], [5.326, 9.266, 11.004], [9.455, 3.977, 9.976], [7.98, 7.11, 12.886], [1.67, 0.915, 8.553], [10.326, 1.927, 6.066], [8.086, 10.448, 8.182], [1.749, 4.199, 9.875], [2.616, 6.869, 11.768], [6.173, 8.792, 17.698], [1.653, 0.866, 15.085], [1.526, 4.767, 23.773], [0.724, 2.163, 13.593], [8.531, 6.212, 22.243], [1.467, 8.835, 19.65], [8.629, 1.259, 20.049], [10.307, 7.809, 19.711], [10.087, 6.225, 17.916], [1.598, 1.509, 20.151], [6.774, 2.377, 21.767], [10.298, 2.015, 19.233], [1.519, 2.324, 23.71], [4.908, 6.533, 16.337], [3.274, 3.62, 23.349], [0.871, 3.473, 18.099], [6.776, 3.626, 23.354], [7.117, 6.22, 18.119], [5.029, 10.018, 23.77], [5.007, 0.01, 18.264], [10.272, 7.619, 21.752], [3.336, 8.136, 19.556], [10.142, 8.208, 15.92], [8.614, 8.759, 19.481], [1.903, 2.155, 16.761], [4.835, 8.49, 16.028], [6.779, 10.346, 21.956], [8.531, 10.024, 23.768], [3.752, 0.681, 14.454], [3.279, 5.09, 21.958], [5.319, 1.846, 13.745], [6.764, 7.98, 19.454], [10.275, 10.346, 21.946], [3.29, 9.145, 14.683], [3.273, 2.369, 21.762], [8.755, 3.689, 18.838], [5.029, 0.961, 22.248], [10.278, 8.873, 23.336], [1.526, 0.958, 22.235], [10.267, 2.373, 21.756], [1.228, 6.181, 20.142], [5.166, 6.549, 19.882], [8.698, 6.266, 20.144], [8.527, 2.331, 23.719], [5.029, 6.209, 22.246], [1.626, 3.483, 14.98], [3.28, 8.872, 23.34], [6.789, 7.625, 21.761], [3.282, 7.618, 21.757], [3.28, 10.342, 21.949], [5.023, 4.77, 23.778], [3.15, 4.43, 16.956], [4.876, 1.384, 20.073], [1.528, 7.576, 23.705], [3.345, 3.913, 19.553], [1.956, 5.019, 18.708], [6.536, 2.963, 12.724], [8.538, 7.581, 23.718], [6.778, 5.097, 21.964], [1.48, 6.205, 15.699], [8.526, 0.965, 22.241], [1.528, 6.204, 22.239], [5.009, 5.541, 17.986], [5.021, 2.327, 23.723], [3.758, 5.191, 14.052], [5.034, 7.577, 23.716], [8.528, 4.775, 23.774], [10.277, 5.091, 21.954], [3.602, 9.081, 17.736], [6.784, 8.874, 23.346], [10.274, 3.621, 23.345], [1.529, 10.018, 23.76], [6.311, 8.301, 14.653], [9.694, 2.969, 14.578], [6.47, 5.105, 11.909], [5.872, 3.772, 17.862], [8.58, 5.396, 18.626], [0.47, 7.846, 12.973], [5.093, 9.225, 19.923], [5.065, 0.109, 15.996], [3.311, 1.458, 18.14], [3.723, 2.207, 15.716], [2.636, 4.889, 15.319], [0.941, 9.202, 14.524], [4.448, 6.241, 12.36], [3.148, 6.559, 18.356], [5.879, 2.393, 16.099], [6.547, 1.212, 17.841], [10.291, 6.528, 16.084], [4.314, 10.295, 11.689], [7.845, 9.72, 12.947], [3.25, 2.167, 19.826], [0.362, 1.088, 17.638], [6.892, 2.511, 19.491]]}, "structure_after_r2SCAN": {"cell_angstrom": [10.5, 10.5, 29.0], "elements": "Si O Si O O O O O O Si O O O O Si Si O Si O Si O O O O Si O Si Si O O Si O O Si Si Si O O O Si O Si O O O Si Si Si Si O O O O O O O O O O O Si Si O O Si O O Si O O O O O O O Hf Hf O O Hf O O O Hf O O Hf O Hf O O Hf O Hf O O Hf Hf O O Hf O O Hf O O O O Hf Hf Hf O O O O O Hf O Hf O O O O O O O O Hf Hf O O O Hf Hf Hf O O O O O O Hf Hf O O O O O Ge O O O O O Ge Dy Dy O Dy O Ge O O Ge O Dy", "tags": "0001010000110101000111100111100111110110010100100001100100011101111000111121211111212121212121111122121121212222111221222221121112212212122212221111111111111111111111", "positions_angstrom": [[9.522, 5.212, 6.445], [1.116, 10.161, 7.655], [8.882, 2.516, 6.438], [2.575, 1.333, 12.468], [2.77, 6.05, 5.612], [0.529, 3.046, 11.761], [8.828, 3.955, 5.661], [6.67, 3.954, 9.011], [2.35, 8.626, 5.73], [1.227, 9.735, 6.065], [9.025, 4.878, 12.762], [8.262, 1.994, 12.791], [7.623, 1.512, 6.171], [4.546, 8.265, 10.106], [9.323, 7.994, 6.384], [3.214, 4.417, 9.194], [2.025, 3.406, 5.35], [4.542, 7.228, 8.895], [2.175, 1.933, 7.4], [2.815, 0.231, 11.31], [8.929, 0.692, 10.714], [0.598, 1.865, 9.362], [9.294, 5.665, 15.351], [5.944, 7.46, 8.076], [6.15, 8.318, 6.696], [1.887, 9.451, 11.6], [8.173, 5.953, 11.876], [9.676, 7.511, 9.544], [2.742, 0.508, 9.696], [8.635, 5.38, 7.812], [1.447, 2.0, 5.943], [6.572, 10.001, 10.183], [6.196, 2.289, 10.895], [7.227, 8.546, 13.218], [8.897, 4.428, 14.359], [0.417, 3.278, 10.19], [1.71, 0.561, 5.222], [4.19, 3.177, 9.519], [5.911, 8.324, 12.165], [3.375, 7.465, 6.18], [9.518, 6.581, 5.602], [8.924, 0.616, 12.355], [7.717, 8.217, 6.277], [4.166, 5.772, 9.621], [3.365, 7.484, 7.806], [2.111, 4.739, 6.326], [1.391, 7.847, 11.618], [8.258, 4.146, 8.787], [6.875, 0.624, 7.337], [3.033, 4.495, 7.621], [9.944, 7.774, 7.89], [10.35, 0.51, 13.116], [7.32, 4.012, 14.52], [5.924, 9.937, 6.789], [8.842, 2.826, 8.036], [8.834, 8.773, 10.009], [4.935, 7.755, 5.725], [0.576, 4.932, 6.824], [10.242, 9.147, 5.696], [0.642, 7.509, 10.192], [8.134, 10.165, 9.772], [5.738, 2.683, 9.439], [5.98, 1.523, 8.329], [8.747, 6.373, 10.383], [5.397, 9.328, 10.988], [9.441, 3.995, 9.965], [8.07, 7.234, 12.857], [1.67, 0.915, 8.553], [10.326, 1.927, 6.066], [8.086, 10.448, 8.182], [1.742, 4.251, 9.836], [2.69, 6.939, 11.712], [6.345, 9.185, 17.47], [1.808, 1.132, 14.949], [1.775, 5.284, 23.488], [0.794, 2.36, 13.558], [8.781, 6.729, 21.958], [1.683, 9.346, 19.376], [8.855, 1.723, 19.797], [10.531, 8.322, 19.428], [10.363, 6.613, 17.665], [1.858, 2.027, 19.881], [7.024, 2.893, 21.482], [10.523, 2.488, 19.02], [1.769, 2.84, 23.426], [5.125, 6.869, 16.073], [3.524, 4.136, 23.065], [1.083, 3.903, 17.851], [7.025, 4.143, 23.069], [7.329, 6.626, 17.89], [5.278, 10.534, 23.485], [5.182, 0.426, 18.056], [10.522, 8.136, 21.467], [3.51, 8.533, 19.306], [10.322, 8.524, 15.649], [8.815, 9.225, 19.189], [2.074, 2.527, 16.575], [4.999, 8.83, 15.873], [7.028, 10.863, 21.672], [8.781, 10.541, 23.483], [3.901, 0.988, 14.291], [3.528, 5.607, 21.673], [5.489, 2.1, 13.584], [6.977, 8.418, 19.214], [10.525, 10.862, 21.661], [3.48, 9.43, 14.485], [3.523, 2.886, 21.477], [8.974, 4.142, 18.602], [5.279, 1.477, 21.963], [10.528, 9.39, 23.051], [1.776, 1.474, 21.95], [10.517, 2.89, 21.471], [1.541, 6.731, 19.849], [5.378, 6.977, 19.641], [8.96, 6.747, 19.865], [8.777, 2.848, 23.434], [5.279, 6.725, 21.962], [1.72, 3.812, 14.747], [3.53, 9.388, 23.055], [7.039, 8.141, 21.476], [3.532, 8.134, 21.472], [3.53, 10.859, 21.664], [5.272, 5.286, 23.493], [3.338, 4.79, 16.696], [5.106, 1.876, 19.807], [1.778, 8.093, 23.42], [3.533, 4.441, 19.246], [2.116, 5.524, 18.368], [6.75, 3.147, 12.602], [8.788, 8.097, 23.433], [7.028, 5.614, 21.679], [1.688, 6.52, 15.446], [8.776, 1.481, 21.956], [1.778, 6.72, 21.954], [5.22, 5.93, 17.76], [5.271, 2.843, 23.439], [3.98, 5.358, 13.824], [5.284, 8.094, 23.431], [8.778, 5.291, 23.49], [10.527, 5.608, 21.669], [3.774, 9.508, 17.514], [7.034, 9.391, 23.061], [10.524, 4.137, 23.061], [1.779, 10.534, 23.476], [6.578, 8.696, 14.621], [9.794, 3.129, 14.61], [6.684, 5.219, 11.773], [6.055, 4.158, 17.621], [8.819, 5.845, 18.37], [0.485, 7.846, 12.922], [5.276, 9.654, 19.692], [5.186, 0.492, 15.817], [3.554, 1.939, 17.888], [3.836, 2.597, 15.424], [2.808, 5.161, 15.062], [1.164, 9.435, 14.25], [4.606, 6.355, 12.124], [3.387, 6.995, 18.03], [5.974, 2.743, 15.916], [6.747, 1.582, 17.611], [10.495, 6.848, 15.813], [4.393, 10.394, 11.61], [8.0, 9.853, 12.731], [3.5, 2.7, 19.561], [0.574, 1.486, 17.466], [7.127, 2.94, 19.211]]}, "notes_on_the_results": {"known_limit": "Where our DFT code holds a lanthanide's 4f shell in the core, it uses pslibrary's PAW files with an added f projector. That projector was set by agreement with VASP, so a repeat in VASP isn't wholly independent. "}, "run_times": ["melt and quench of 2 cells with the learned potential PET-MAD, 64 runs (166 atoms): 1,964 to 5,375 s each on 4 vCPUs (AMD EPYC, Intel Xeon).", "r²SCAN relaxation in our DFT code, 128 runs (166 atoms): 105 to 1,311 s each on 16 vCPUs (AMD EPYC, Intel Xeon).", "HSE06 single point in our DFT code, 4 runs (166 atoms): 472 to 553 s each on 16 vCPUs (AMD EPYC)."]}